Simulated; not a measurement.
{"formula": "HfI4", "space_group": "C2/c", "property": "point defect", "of": {"defect": "interstitial H"}, "method": {"name": "r²SCAN+rVV10 supercell at one k-point, searched from several starting structures in PBEsol, corrected for its size, and set against HSE06's band edges", "program": "VASP 6.6.1, with our DFT code for the band edges and the permittivity, and pydefect 0.10.1 for the correction", "known_error": "Hydrogen's levels were 0.07 eV from measured ones on average in eight semiconductors; formation energies were 0.5 eV off for Schottky and Frenkel pairs, nearly all in halides, and a like calculation of neutral oxygen vacancies was 0.8 eV off."}, "notes": ["Charges from +1 to −1 were calculated, in a supercell of 60 atoms whose images lie 11.8 Å apart. There, at one mean-value k-point, away from Γ, VASP relaxed twelve defect structures with PBEsol, and then, with r²SCAN+rVV10, the best at each charge that the defect held. A relaxation stops, often at its first step in the second functional, once it is predicted to gain under 4 meV more in the first or 8 meV in the second, and that gain is counted. One that runs out of steps may have up to 50 meV left. The size correction (after Kumagai and Oba) uses a static permittivity of 5.5 to 9.0 by axis.", "H₂ is taken as no richer than at 1000 K and 1 bar, and all else is at 0 K. Steam and hydrogen's other gaseous compounds are counted only as solids at 0 K, so in a crystal that hydrogen reduces easily the true formation energy is higher.", "Only its likeliest places were calculated, so a lower one may have been missed. Only the nearest neighbours are listed, so longer bonds may be left out. HSE06 often makes so wide a gap too narrow, by a few tenths of an eV or, in the widest, by over 2 eV, so levels may lie further from one edge or both than is given, and one just inside the true gap may be missed. The edges' error also passes into the formation energies of charged states, and of those with a shallow or localised carrier.", "The remaining notes are on the crystal's structure and ground state.", "The gap of a halide in r²SCAN+rVV10 is typically 25 to 35% too narrow, by our tests.", "With spin–orbit coupling a gap in r²SCAN+rVV10 is usually too narrow, so it needn't be nearer the real one than the gap without."], "caution": "Some of these results are doubtful; see the notes after them.", "values": {"host_band_gap_eV": 2.86, "stable_charges": [1, -1], "transition_levels": [{"charges": "+1/-1", "above_valence_band_eV": 1.43, "below_conduction_band_eV": 1.44}], "formation_energy_with_fermi_level_at_valence_band_top_eV": {"+1": 0.37, "-1": 3.22}, "formation_energy_with_fermi_level_in_mid_gap_eV": 1.79, "growth_for_these_energies": {"favours_the_defect": "most", "chemical_potentials_from_elements_at_0_K_eV": {"H": -0.71}, "in_equilibrium_with": ["H₂ gas at 1000 K and 1 bar"]}}, "structure": {"cell": {"a": 11.801, "b": 11.813, "c": 12.918, "beta": 116.36}, "sites": [["Hf", "8f", 0.0772, 0.1385, 0.1248], ["I", "8f", 0.0535, 0.3658, 0.115], ["I", "8f", 0.0633, 0.1161, 0.6201], ["I", "8f", 0.1742, 0.1172, 0.37], ["I", "8f", 0.1898, 0.3759, 0.8645]], "relaxed_in": "r²SCAN+rVV10", "starting_structure": "a measured one from the Crystallography Open Database"}, "ground_state": {"method": "r²SCAN+rVV10", "program": "our DFT code", "energy_above_hull_meV_per_atom": 0, "magnetic_order": "none"}, "notes_on_the_results": {"notes": ["Aligned by the mean electrostatic potential, HSE06's valence-band top lies 0.31 eV below r²SCAN+rVV10's, and its conduction-band bottom 0.24 eV above r²SCAN+rVV10's, whose gap is 2.31 eV with the supercell's settings. These values leave out spin–orbit coupling, which narrows the ground state's gap by 0.28 eV. Unless it is said below, a deep level stays put while those edges move, so its depth changes by that edge's shift.", "The level (+1/−1) takes more than one electron at once (negative U), and there the charge 0 lies 0.35 eV higher with its hole self-trapped (and its self-interaction taken out).", "At a charge of +1, it has 1 I at 1.71 Å. At a charge of −1, it has 2 Hf at 1.93 Å.", "The following capture's numbers are only for information, and aren't settled, since one of its two states is never stable. At a charge of 0 the defect can capture an electron from the conduction-band bottom, which frees 1.78 eV. The atoms then move, by 8.7 amu^½ Å in mass-weighted distance, and give 0.77 eV to phonons, so the emission peaks at 1.01 eV. Of that relaxation, 0.09 eV is the correction for the cell's size, mostly for the ions' polarisation beyond it. The motion and its forces are only those within the cell. By the forces that set off that motion, the phonons' mean energy is 19 meV, and so the Huang–Rhys factor is 40. That makes the band 0.29 eV wide at half its height in the cold, and 0.48 eV at 300 K. The two states' parabolas cross 0.33 eV up, which is the classical barrier to capture without light. Any error in HSE06's gap passes into these energies. This capture is at the level (0/−1), 1.08 eV above the valence-band top and 1.78 eV below the conduction-band bottom. That isn't among the levels above, since the state at a charge of 0 misses being stable by 0.35 eV where it comes nearest. In that state the hole traps itself. It is shared by two I, which close from 4.00 to 3.34 Å and hold 54% and 36% of its orbital.", "With the Fermi level at the valence-band top, the formation energy is 2.14 eV at a charge of 0. By these runs that charge is never stable.", "The remaining notes are on the crystal's structure and ground state.", "The ground state's band edges weren't searched for again with spin–orbit coupling, so its gap with that may be too wide."]}, "run_times": {"this_property": ["Our DFT code, r²SCAN single point (20 atoms, 12 k-points): 16 s on 4 vCPUs (AMD EPYC).", "Our DFT code, r²SCAN single point (20 atoms, 75 k-points): 20 s on 16 vCPUs (AMD EPYC).", "Our DFT code, r²SCAN single point with band energies, 2 runs (20 atoms): 16 s (30 k-points, bands at 4 k-points) and 37 s (12 k-points, bands at 42 k-points) on 16 vCPUs.", "Our DFT code, r²SCAN single point with band energies (20 atoms, 12 k-points, bands at 5 k-points): 25 s on 4 vCPUs (AMD EPYC).", "Our DFT code, HSE06 single point with band energies (20 atoms, 12 k-points, bands at 1 k-point): 6.4 min on 32 vCPUs (Intel Xeon).", "Our DFT code, r²SCAN DFPT Γ-point phonons, permittivity and Born charges with their ground state (20 atoms, 24 k-points, further k-points of its own for the field's response): 4.4 min on 16 vCPUs (Intel Xeon).", "pydefect, finite-size charge corrections, 21 runs: 2 to 4 s each on 4 vCPUs, summing to 54 s.", "Its runs, timed or not, include those on the perfect crystal, and any on an element, but not those behind its hull of competing phases."]}}